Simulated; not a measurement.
{"formula": "PbGaO(BO3)", "space_group": "Pnma", "property": "relaxed structure and formation energy", "method": {"name": "r²SCAN", "program": "dft", "known_error": "On oxides and halides in our tests, it missed measured formation enthalpies by 0.07 eV per atom and volumes by 1% on average. Its competing phases and elements may have used any of our builds. Put on one zero, their energies agreed within 0.13 meV per atom in nine of ten, but about one magnetic run in fifty ended in another state."}, "notes": ["A learned potential took the relaxation's first steps, and DFT finished it. No distortion of lower symmetry was looked for, except any that an order of spins or orbitals brings, so the crystal may be unstable against one.", "The values with spin–orbit coupling rest on a further run, with no atom moved. All the others leave it out. In our tests on four compounds of Pb, formation energies lay 0.12 eV per atom below measured enthalpies on average without the coupling, and 0.03 below with it.", "The hull is built from a list of measured and predicted phases of these elements, in the same method. Most of those were relaxed by a learned potential and then loosely by DFT, which in a few left the potential's cell as it was.", "Without spin–orbit coupling, which lowers free atoms of Tl, Pb, Bi and Po, the cohesive energy is too high.", "A label such as O1 counts that element's sites, in the structure's order.", "Our list of phases has no other structure of this formula, so none was compared.", "The gap in r²SCAN is typically 20 to 30% too narrow, by our tests.", "With spin–orbit coupling a gap in r²SCAN is usually too narrow, so it needn't be nearer the real one than the gap without."], "values": {"formation_energy_eV_per_atom": -2.093, "energy_above_hull_meV_per_atom": 0, "cohesive_energy_eV_per_atom": 5.41, "band_gap_eV": 3.72, "gap_is_direct": false, "least_direct_gap_eV": 3.8, "density_g_per_cm3": 6.79, "volume_Å3_per_atom": 12.29, "magnetic_order": "none", "formation_energy_with_spin_orbit_eV_per_atom": -2.053, "band_gap_with_spin_orbit_eV": 3.51, "least_direct_gap_with_spin_orbit_eV": 3.57, "dimensions_of_bonding": 3, "is_polar": false, "nearest_neighbours_Å": {"B–O": 1.38, "Ga–O": 1.89, "Pb–O": 2.34}, "neighbours": {"Pb": "4 O (1 at 2.34, 2 at 2.35 and 1 at 2.36 Å) [PbO₄, all to one side, with angles of 70, 75, 97 and 126°]", "Ga": "6 O (2 at 1.89, 2 at 2.02 and 2 at 2.08 Å) [GaO₆ octahedron, angles 82 to 98°]", "B": "3 O at 1.38 Å", "O1": "1 B at 1.38 Å and 2 Ga at 2.08 Å", "O2": "2 Ga at 1.89 Å (103° apart) and 2 Pb at 2.34 and 2.36 Å", "O3": "1 B at 1.38 Å, 1 Ga at 2.02 Å (B–O–Ga 128°) and 1 Pb at 2.35 Å"}, "shortest_distances_of_other_pairs_Å": {"Ga–Ga": 2.95, "Pb–Ga": 3.34, "Pb–Pb": 3.87}, "lowest_mixture_of_other_formulas": [{"formula": "Pb2B2O5", "space_group": "P1", "share_of_atoms": 0.643, "formation_energy_eV_per_atom": -2.056, "structure_is_from": "the Materials Project"}, {"formula": "Ga2O3", "space_group": "C2/m", "share_of_atoms": 0.357, "formation_energy_eV_per_atom": -2.087, "structure_is_from": "the Materials Project"}], "energy_above_that_mixture_meV_per_atom": -26}, "measured": ["Measured at 299 K: a = 6.994 Å, b = 5.892 Å and c = 8.249 Å (Park and Barbier, Acta Crystallographica E, 2001; COD 2200403). The relaxed volume is 1.3% larger. In the measured cell, the relaxed fractional coordinates put every atom within 0.06 Å of its measured place.", "Measured: volume 12.14 Å³/atom (299 K, diffraction)."], "structure": {"cell": {"a": 7.093, "b": 5.902, "c": 8.223}, "sites": [["Pb", "4c", 0.0692, 0.25, 0.3599], ["Ga", "4a", 0, 0, 0], ["B", "4c", 0.2761, 0.25, 0.7634], ["O", "4c", 0.1748, 0.25, 0.9063], ["O", "4c", 0.4004, 0.25, 0.3845], ["O", "8d", 0.1716, 0.5474, 0.1924]], "relaxed_in": "r²SCAN", "before_relaxation": {"source": "a measured one from the Crystallography Open Database", "space_group": "Pnma", "cell": {"a": 6.994, "b": 5.892, "c": 8.249}, "sites": [["Pb", "4c", 0.062, 0.25, 0.3588], ["Ga", "4a", 0, 0, 0], ["B", "4c", 0.2763, 0.25, 0.7639], ["O", "4c", 0.1783, 0.25, 0.9079], ["O", "4c", 0.3987, 0.25, 0.3854], ["O", "8d", 0.1717, 0.5466, 0.1922]]}}, "notes_on_the_results": {"notes": ["Through its 4 O, Pb shares edges with 2 Ga, and corners with 2 Pb (Pb–O–Pb 116°), 2 Ga and 2 B. Through its 6 O, Ga shares edges with 2 Pb and 2 Ga, and corners with 2 Pb and 4 B. Through its 3 O, B shares corners with 2 Pb and 4 Ga.", "The formation energy is relative to fcc Pb, α-Ga, α-rhombohedral B and O₂ molecules.", "The relaxed crystal is itself among the listed phases, one from the Materials Project, and the Materials Project or the COD lists a sample in its space group.", "No moments survive from a start with parallel spins.", "The band gap is indirect, from Γ to a point near k = (0, 0.27, 0.25). The least direct gap lies at a point near k = (0, 0.2, 0). Here k is in the reciprocal axes of the conventional cell."]}, "run_times": {"relaxation_and_ground_state": ["r²SCAN single point, 3 runs (28 atoms): from 14 s (36 k-points, spin-polarised) to 32 s (120 k-points) on 4 vCPUs, summing to 70 s.", "r²SCAN relaxation (28 atoms, 36 k-points, 7 steps): 24 s on 4 vCPUs (Intel Xeon 6975P-C).", "r²SCAN single point with band energies, 2 runs (28 atoms, 36 k-points): 20 s (bands at 21 k-points) and 21 s (bands at 56 k-points) on 4 vCPUs.", "r²SCAN+SOC single point with band energies (28 atoms, 24 k-points, bands at 14 k-points): 3 s on one H100 GPU.", "r²SCAN+SOC single point with band energies (28 atoms, 24 k-points, with a search for the band edges over many further k-points): 25 s on 16 vCPUs (AMD EPYC).", "Together these used 16 vCPU-minutes and 3 s of an H100."]}}